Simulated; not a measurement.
{"formula": "LiInI4", "space_group": "P2_1/c", "property": "effective masses", "method": {"name": "r²SCAN+rVV10 without spin–orbit coupling or phonons, as the bare bands' conductivity masses, averaged over each edge's carriers at 300 K", "program": "The DFT code and BoltzTraP2 26.3.1", "known_error": "In our tests against HSE06 with spin–orbit coupling, r²SCAN's mean masses were 8% off for the electrons of 12 semiconductors and 13% off for the holes of nine, which were mostly too light."}, "notes": ["A carrier's mass is the harmonic mean over directions.", "The distance to the next band is the least at one k-point, among the states within 0.1 eV of the edge.", "Spin–orbit coupling on its heavy atoms can change the masses markedly.", "The remaining notes are on the crystal's structure and ground state.", "The gap of a halide in r²SCAN+rVV10 is typically 25 to 35% too narrow, by our tests.", "With spin–orbit coupling a gap in r²SCAN+rVV10 is usually too narrow, so it needn't be nearer the real one than the gap without."], "caution": "The crystal's structure or ground state is in some doubt; see the notes after the results.", "values": {"electron_mass_mₑ": 1.8, "electron_masses_by_direction_mₑ": {"normal to the bc plane": 0.87, "along b": 3.2, "along c": 4.3}, "electron_density_of_states_mass_mₑ": 2.6, "effective_density_of_conduction_states_at_300_K_per_cm3": 1.1e+20, "conduction_bottom_at": "Γ", "distance_to_the_next_conduction_band_eV": 0.0, "hole_mass_mₑ": 2.3, "hole_masses_by_direction_mₑ": {"along b": 1.2, "at 4° from a": 3.3, "at 4° from the normal to the ab plane": 5.6}, "hole_density_of_states_mass_mₑ": 3.2, "effective_density_of_valence_states_at_300_K_per_cm3": 1.4e+20, "valence_top_at": "Γ", "distance_to_the_next_valence_band_eV": 0.0}, "structure": {"cell": {"a": 8.254, "b": 7.372, "c": 14.922, "beta": 92.67}, "sites": [["Li", "4e", 0.141, 0.0133, 0.3759], ["In", "4e", 0.3055, 0.1728, 0.6003], ["I", "4e", 0.0557, 0.1708, 0.1898], ["I", "4e", 0.1797, 0.6675, 0.0612], ["I", "4e", 0.3191, 0.169, 0.9359], ["I", "4e", 0.4134, 0.68, 0.7985]], "relaxed_in": "r²SCAN+rVV10", "starting_structure": "a measured one from the Crystallography Open Database"}, "ground_state": {"method": "r²SCAN+rVV10", "program": "dft", "energy_above_hull_meV_per_atom": 0, "magnetic_order": "none"}, "notes_on_the_results": {"notes": ["The remaining notes are on the crystal's structure and ground state.", "Its volume ends 6% smaller than in the measured structure from which it began, which is beyond the usual error.", "The ground state's band edges weren't searched for again with spin–orbit coupling, so its gap with that may be too wide."]}, "run_times": {"this_property": ["r²SCAN+rVV10 single point with band energies, 6 runs (24 atoms, 12 k-points): from 21 s (bands at 22 k-points) to 3.4 min (bands at 162 k-points) on 16 vCPUs (AMD EPYC), summing to 11 min.", "BoltzTraP2, band interpolation and Boltzmann transport (24 atoms, 13 bands, 415 irreducible k-points): 12 s on 4 vCPUs (Intel Xeon).", "Together these used 2.8 vCPU-hours."]}}